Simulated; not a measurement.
{"formula": "SbTeI", "space_group": "C2/m", "property": "relaxed structure and ground state", "method": {"name": "r²SCANh", "program": "dft", "in_general": "The crystal is relaxed with density functional theory in a plane-wave PAW code, using r²SCANh, a hybrid of r²SCAN with a tenth of exact exchange, with spin. DFT starts from a learned potential's guess (PET-MAD or PET-OMat) where that lies near the starting structure, and from the starting structure too where the guess goes far. A few collinear magnetic orders are tried wherever a moment survives, and the relaxation keeps the starting symmetry unless such an order lowers it. All this is at 0 K, for perfectly ordered crystals, without zero-point energy, spin–orbit coupling, a Hubbard U or long-range dispersion forces. Here r²SCAN relaxes each crystal first and searches its magnetic orders. r²SCANh then relaxes it again on a coarser k-mesh, and its energy is corrected to the usual mesh by the change that r²SCAN shows between the two. That leaves an error of about 2 meV per atom in an insulator, and up to 20 in a metal. Where both functionals give a crystal no moments and a gap of over 0.15 eV, and r²SCAN shows that the coarser mesh displaces its structure, that is corrected in the same way.", "caveats": ["Spin–orbit coupling, which is left out, may narrow this gap. In our tests on 207 iodides, pooled over methods from PBE and r²SCAN to hybrids and G₀W₀, it took 0.2 eV off the gap in the median, and up to 0.5.", "It is sometimes given in P-1, a subgroup of this structure's C2/m."]}, "values": {"volume_Å3_per_atom": 37.66, "density_g_per_cm3": 5.53, "formation_energy_eV_per_atom": -0.27, "band_gap_eV": 1.39, "least_direct_gap_eV": 1.81, "magnetic_order": "none"}, "structure": {"cell": {"a": 14.318, "b": 4.283, "c": 9.617, "beta": 129.99}, "sites": [["Sb", "4i", 0.1315, 0, 0.2594], ["Te", "4i", 0.1812, 0, 0.5949], ["I", "4i", 0.4251, 0, 0.1386]], "relaxed_in": "r²SCANh", "starting_structure": "a measured one from the Crystallography Open Database", "before_relaxation": {"space_group": "C2/m", "cell": {"a": 13.676, "b": 4.228, "c": 9.194, "beta": 128.59}, "sites": [["Sb", "4i", 0.1342, 0, 0.2534], ["Te", "4i", 0.174, 0, 0.5944], ["I", "4i", 0.4184, 0, 0.1365]]}}, "measured": ["Measured at an unlisted temperature: a = 13.676 Å, b = 4.228 Å, c = 9.194 Å and β = 128.59° (Ibanez et al., Journal of Solid State Chemistry, 1983; COD 1008205). The relaxed volume is 8.7% larger. In the measured cell, the relaxed fractional coordinates put every atom within 0.10 Å of its measured place."], "notes_on_the_results": {"notes": ["Relaxed SbTeI: space group C2/m, 6 atoms in the primitive cell, 37.66 Å³ per atom, 5.53 g/cm³", "Neighbours: Sb has 3 Te (1 at 2.82 and 2 at 2.99 Å) and 2 I at 3.20 Å [SbTe₃I₂ square pyramid]. Te has 3 Sb (1 at 2.82 and 2 at 2.99 Å). I has 2 Sb at 3.20 Å (84° apart). The shortest Sb–Sb distance is 3.86 Å.", "The strongest bonds, judged by their lengths, form chains, and the shortest contact between those is Sb–Sb at 3.86 Å.", "Formation energy: −0.270 eV per atom, from rhombohedral Sb (space group R-3m), trigonal Te (space group P3_121) and solid I₂ (space group Cmce).", "Magnetism: no moments.", "r²SCAN had relaxed the crystal to 37.79 Å³ per atom.", "Band gap (r²SCANh): 1.39 eV, indirect, from a point near k = (0.01, 0.15, 0) to the zone-boundary point k = (0, 0, 0.5). The least direct gap is 1.81 eV, at the zone-boundary point k = (1, 0, −0.5). Spin–orbit coupling, which is left out, may narrow this gap. In our tests on 207 iodides, pooled over methods from PBE and r²SCAN to hybrids and G₀W₀, it took 0.2 eV off the gap in the median, and up to 0.5. On this structure r²SCAN's gap is 1.01 eV, and its least direct gap is 1.38 eV. Here k is in the reciprocal axes of the conventional cell."]}, "run_times": {"this_calculation": ["r²SCAN single point, 3 runs (6 atoms): from 10 s (24 k-points) to 29 s (192 k-points) on 4 vCPUs, summing to 55 s.", "r²SCAN relaxation (6 atoms, 81 k-points, 11 steps): 56 s on 4 vCPUs (AMD EPYC).", "r²SCAN relaxation (6 atoms, 200 k-points, 3 steps): 10 s on 16 vCPUs (AMD EPYC).", "r²SCANh relaxation (6 atoms, 24 k-points, 5 steps): 3.1 min on 16 vCPUs (AMD EPYC).", "r²SCAN single point with band energies, 3 runs (6 atoms, 48 k-points): from 11 s (bands at 88 k-points) to 24 s (bands at 39 k-points) on 4 vCPUs, summing to 48 s.", "r²SCANh single point with band energies (6 atoms, 81 k-points, bands at 3 k-points): 87 s on 16 vCPUs (Intel Xeon).", "Together these used 87 vCPU-minutes."]}}